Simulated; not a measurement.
{"formula": "Zn3BeS4", "space_group": "I-42m", "property": "point defect", "of": {"defect": "Zn vacancy", "site": ["Zn", "2a", 0, 0, 0]}, "method": {"name": "HSE06 supercell at one k-point, with the atoms held where r²SCAN left them after a search in PBEsol, and corrected for its size", "program": "VASP 6.6.1, with our DFT code for the band gap and the permittivities, and pydefect 0.10.1 for the correction", "known_error": "This sort of defect wasn't checked systematically, but donors' levels deeper than 0.1 eV were 0.3 eV from measured ones on average, and anion vacancies' 0.5 eV; it binds localised holes less deeply than our study in r²SCAN, by up to 2 eV in the widest gaps."}, "notes": ["At a charge of 0 or above, the vacancy's holes can bond the anions around it in many ways. So further starting structures brought those anions together, or moved one towards the empty site. The most promising new structures, if any, were also relaxed in r²SCAN, and count where it finds them clearly lower. A still lower one isn't ruled out.", "Only the nearest neighbours are listed, so longer bonds may be left out.", "The remaining notes are on the crystal's structure and ground state.", "The gap in r²SCAN is typically 20 to 30% too narrow, by our tests."], "caution": "Some of these results are doubtful; see the notes after them.", "values": {"host_band_gap_eV": 4.0, "stable_charges": [2, -1, -2], "further_charges_may_be_stable": true, "transition_levels": [{"charges": "+2/-1", "above_valence_band_eV": 0.8, "below_conduction_band_eV": 3.2}, {"charges": "-1/-2", "above_valence_band_eV": 1.08, "below_conduction_band_eV": 2.92}]}, "structure": {"cell": {"a": 5.262, "c": 10.485}, "sites": [["Zn", "2a", 0, 0, 0], ["Zn", "4d", 0, 0.5, 0.25], ["Be", "2b", 0, 0, 0.5], ["S", "8i", 0.2329, 0.2329, 0.382]], "relaxed_in": "r²SCAN", "starting_structure": "a calculated one from the Alexandria database"}, "ground_state": {"method": "r²SCAN", "program": "our DFT code", "energy_above_hull_meV_per_atom": 12, "magnetic_order": "none"}, "notes_on_the_results": {"notes": ["Charges from +4 to −2 were calculated, in a supercell of 48 atoms whose images lie 9.8 Å apart. There, at one mean-value k-point, away from Γ, VASP relaxed 33 defect structures with PBEsol, and then, with r²SCAN, the best at each charge that the defect held. A relaxation stops, often at its first step in the second functional, once it is predicted to gain under 4 meV more in the first or 8 meV in the second, and that gain is counted. One that runs out of steps may have up to 50 meV left. The size correction (after Kumagai and Oba) uses a static permittivity of 8.2 to 8.3 by axis. Of two sites it is on the one that is lowest at a charge of −2, by 0.09 eV in PBEsol. Its other charges were started only there, and on another site its levels may differ.", "VASP then ran HSE06 on five of the defect's structures and on the perfect cell, with the atoms held. Those are the states that were stable in r²SCAN or might become so, and the hybrid hasn't tested any other charge. The valence-band top is the perfect cell's highest level, moved by r²SCAN's step from its k-point to the true top, and the gap of 4.0 eV is HSE06's by our DFT code.", "A hybrid can put a charge's structures and spins in another order than r²SCAN does, and tends to favour bonds between anions. So any other one that r²SCAN had relaxed was to be repeated too, if by r²SCAN's differences of energy it would come within 0.2 eV of being stable in HSE06, within 0.5 eV at a charge that HSE06 hadn't yet run, or within 0.8 eV where it has more such bonds than r²SCAN's choice. That doesn't hold for the spread form of a carrier whose trapped form HSE06 had run. That added one run, at a charge of +2, but that changes none of the stable states. One further state at a charge of +3 was left out, since r²SCAN holds its carriers only loosely. It may be stable all the same.", "As the Fermi level rises through the gap, the defect's charge goes from +2 to −1, then −2. (+2/−1) lies 0.80 eV above the valence-band top and 3.20 eV below the conduction-band bottom. It takes more than one electron at once (negative U), and there the charge +1 lies 0.77 eV higher and 0 lies 0.01 eV higher. (−1/−2) lies 1.08 eV above the valence-band top and 2.92 eV below the conduction-band bottom.", "Counting from the valence-band top, the study from r²SCAN's energies, in the same gap, has (+2/−1) unsettled at 0.59 eV; (−1/−2) at 1.42 eV. That study's energy at a charge of −1 isn't plain r²SCAN's, whose self-interaction tends to spread a carrier. The trapped hole's energy is taken from its orbital, as calculated in the same structure without that carrier.", "At a charge of −2, its 4 nearest S (at first 2.34 Å away) move about 0.05 Å inwards. At a charge of −1, with one unpaired electron and 56% of the atoms' spin on one S, its 4 nearest S (at first 2.34 Å away) move by up to 0.2 Å outwards and 0.1 Å inwards. At a charge of +2, one S atom nearby moves 2.2 Å, into the empty site, and then has 2 S at 2.08 to 2.11 Å.", "With self-interaction taken out, the study in r²SCAN traps a hole 1.42 eV from the valence-band top, at a charge of −1. Methods can differ by half an eV or more on such a carrier, even on one structure.", "HSE06 often makes so wide a gap too narrow, by a few tenths of an eV or, in the widest, by over 2 eV, so levels may lie further from one edge or both than is given, and one just inside the true gap may be missed."]}, "run_times": {"this_property": ["Our DFT code, r²SCAN single point (8 atoms, 75 k-points): 5 s on 4 vCPUs (AMD EPYC).", "Our DFT code, HSE06 single point with band energies (8 atoms, 32 k-points, bands at 1 k-point): 16 s on 16 vCPUs (AMD EPYC).", "Our DFT code, r²SCAN single point with band energies (8 atoms, 147 k-points, bands at 4 k-points): 6 s on 4 vCPUs (AMD EPYC).", "Our DFT code, r²SCAN DFPT Γ-point phonons, permittivity and Born charges with their ground state (8 atoms, 75 k-points, further k-points of its own for the field's response): 39 s on 4 vCPUs (AMD EPYC).", "pydefect, finite-size charge corrections, 46 runs: 1 to 4 s each on 4 vCPUs, summing to 95 s.", "Its runs, timed or not, include those on the perfect crystal, and the semilocal search for the defect's structures."]}}